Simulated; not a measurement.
{"series": "elimination from an adsorbed fragment, as the site's atoms change (reaction: Ge₂H₅* → GeH* + GeH₄(g); crystal: Si; face: (110); cover of the other sites: H; site: two bonded surface atoms)", "what_changes": "the site's atoms", "about": "These values are gathered from the members' own records, and the series may have further members that aren't given here. A pair of members is compared in the methods that have both. The methods disagree on it if two put it in opposite orders, each by more than any stated margin, and it's otherwise too close to tell if one is within that margin. Signs are counted likewise. A percentage is null where the mean size is within the margin. Agreement between methods doesn't show that they're right.", "quantities": [{"quantity": "the largest rise on the whole way from the reactants to the products, any desorption included, in eV", "methods_and_checks": ["Plane-wave PAW DFT on slabs in the DFT code, with no zero-point terms. A learned potential proposed the structures, r²SCAN+rVV10 converged them, and any other method is a single point on those. This sort of step hasn't been checked against measurements. Where 17 of our saddles' energies from the gas were set against experiments, mostly for small molecules on silicon and metals, r²SCAN+rVV10 was off by 0.38 eV on average (70% of their mean size), and too low in 16. On the same structures the error was 0.30 eV (55%) in rev-vdW-DF2, 0.28 eV (51%) in RPBE. RPBE has no dispersion term, so can put a state that dispersion binds, as it does a large adsorbed molecule, far too high. The methods' agreement is therefore also counted without it. A value “on a cluster” is a hybrid's on the slab, corrected to the named method on a cluster that is cut from it, and so isn't independent of that hybrid's."], "members": [{"member": "at two bonded surface atoms (Ge–Ge₂H₅ and Ge–H)", "r²SCAN+rVV10": 1.62, "CCSD(T) on a cluster": 1.71, "HSE06-D3(BJ)": 1.64, "rev-vdW-DF2": 1.32, "RPBE": 1.37, "ωB97M-V": 1.64}, {"member": "at two bonded surface atoms (Si–Ge₂H₅ and Si–H)", "r²SCAN+rVV10": 1.69, "CCSD(T) on a cluster": 1.83, "HSE06-D3(BJ)": 1.74, "rev-vdW-DF2": 1.43, "RPBE": 1.47, "ωB97M-V": 1.77}], "agreement": {"margin": 0.03, "all methods but CCSD(T) on a cluster and RPBE": {"on_each_member's_sign": {"agree": 2, "disagree": 0}, "on_each_pair's_order": {"agree": 1, "disagree": 0}}, "all methods": {"on_each_member's_sign": {"agree": 2, "disagree": 0}, "on_each_pair's_order": {"agree": 1, "disagree": 0}}, "HSE06-D3(BJ) against r²SCAN+rVV10": {"on_each_member's_sign": {"agree": 2, "disagree": 0}, "on_each_pair's_order": {"agree": 1, "disagree": 0}, "mean_difference": 0.035, "mean_absolute_difference_as_percent_of_the_mean_size": 2.1, "mean_absolute_difference_in_changes_between_members_as_percent_of_their_mean_size": 42.9}, "rev-vdW-DF2 against r²SCAN+rVV10": {"on_each_member's_sign": {"agree": 2, "disagree": 0}, "on_each_pair's_order": {"agree": 1, "disagree": 0}, "mean_difference": -0.28, "mean_absolute_difference_as_percent_of_the_mean_size": 16.9, "mean_absolute_difference_in_changes_between_members_as_percent_of_their_mean_size": 57.1}, "ωB97M-V against r²SCAN+rVV10": {"on_each_member's_sign": {"agree": 2, "disagree": 0}, "on_each_pair's_order": {"agree": 1, "disagree": 0}, "mean_difference": 0.05, "mean_absolute_difference_as_percent_of_the_mean_size": 3.0, "mean_absolute_difference_in_changes_between_members_as_percent_of_their_mean_size": 85.7}, "CCSD(T) on a cluster against r²SCAN+rVV10": {"on_each_member's_sign": {"agree": 2, "disagree": 0}, "on_each_pair's_order": {"agree": 1, "disagree": 0}, "mean_difference": 0.115, "mean_absolute_difference_as_percent_of_the_mean_size": 6.9, "mean_absolute_difference_in_changes_between_members_as_percent_of_their_mean_size": 71.4}, "RPBE against r²SCAN+rVV10": {"on_each_member's_sign": {"agree": 2, "disagree": 0}, "on_each_pair's_order": {"agree": 1, "disagree": 0}, "mean_difference": -0.235, "mean_absolute_difference_as_percent_of_the_mean_size": 14.2, "mean_absolute_difference_in_changes_between_members_as_percent_of_their_mean_size": 42.9}}}, {"quantity": "the reaction energy, in eV", "methods_and_checks": ["Plane-wave PAW DFT on slabs in the DFT code, with no zero-point terms. A learned potential proposed the structures, r²SCAN+rVV10 converged them, and any other method is a single point on those. This sort of step hasn't been checked against measurements. Where 17 of our saddles' energies from the gas were set against experiments, mostly for small molecules on silicon and metals, r²SCAN+rVV10 was off by 0.38 eV on average (70% of their mean size), and too low in 16. On the same structures the error was 0.30 eV (55%) in rev-vdW-DF2, 0.28 eV (51%) in RPBE. RPBE has no dispersion term, so can put a state that dispersion binds, as it does a large adsorbed molecule, far too high. The methods' agreement is therefore also counted without it. A value “on a cluster” is a hybrid's on the slab, corrected to the named method on a cluster that is cut from it, and so isn't independent of that hybrid's."], "members": [{"member": "at two bonded surface atoms (Ge–Ge₂H₅ and Ge–H)", "r²SCAN+rVV10": 1.62, "CCSD(T) on a cluster": 1.71, "HSE06-D3(BJ)": 1.64, "rev-vdW-DF2": 1.32, "RPBE": 1.06, "ωB97M-V": 1.64}, {"member": "at two bonded surface atoms (Si–Ge₂H₅ and Si–H)", "r²SCAN+rVV10": 1.69, "CCSD(T) on a cluster": 1.83, "HSE06-D3(BJ)": 1.74, "rev-vdW-DF2": 1.42, "RPBE": 1.15, "ωB97M-V": 1.77}], "agreement": {"margin": 0.03, "all methods but CCSD(T) on a cluster and RPBE": {"on_each_member's_sign": {"agree": 2, "disagree": 0}, "on_each_pair's_order": {"agree": 1, "disagree": 0}}, "all methods": {"on_each_member's_sign": {"agree": 2, "disagree": 0}, "on_each_pair's_order": {"agree": 1, "disagree": 0}}, "HSE06-D3(BJ) against r²SCAN+rVV10": {"on_each_member's_sign": {"agree": 2, "disagree": 0}, "on_each_pair's_order": {"agree": 1, "disagree": 0}, "mean_difference": 0.035, "mean_absolute_difference_as_percent_of_the_mean_size": 2.1, "mean_absolute_difference_in_changes_between_members_as_percent_of_their_mean_size": 42.9}, "rev-vdW-DF2 against r²SCAN+rVV10": {"on_each_member's_sign": {"agree": 2, "disagree": 0}, "on_each_pair's_order": {"agree": 1, "disagree": 0}, "mean_difference": -0.285, "mean_absolute_difference_as_percent_of_the_mean_size": 17.2, "mean_absolute_difference_in_changes_between_members_as_percent_of_their_mean_size": 42.9}, "ωB97M-V against r²SCAN+rVV10": {"on_each_member's_sign": {"agree": 2, "disagree": 0}, "on_each_pair's_order": {"agree": 1, "disagree": 0}, "mean_difference": 0.05, "mean_absolute_difference_as_percent_of_the_mean_size": 3.0, "mean_absolute_difference_in_changes_between_members_as_percent_of_their_mean_size": 85.7}, "CCSD(T) on a cluster against r²SCAN+rVV10": {"on_each_member's_sign": {"agree": 2, "disagree": 0}, "on_each_pair's_order": {"agree": 1, "disagree": 0}, "mean_difference": 0.115, "mean_absolute_difference_as_percent_of_the_mean_size": 6.9, "mean_absolute_difference_in_changes_between_members_as_percent_of_their_mean_size": 71.4}, "RPBE against r²SCAN+rVV10": {"on_each_member's_sign": {"agree": 2, "disagree": 0}, "on_each_pair's_order": {"agree": 1, "disagree": 0}, "mean_difference": -0.55, "mean_absolute_difference_as_percent_of_the_mean_size": 33.2, "mean_absolute_difference_in_changes_between_members_as_percent_of_their_mean_size": 28.6}}}]}